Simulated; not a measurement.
{"title": "Infrared bands of the groups that end diamond(100)-(2×1), with one H on each dimer atom", "sort": "a face's ending", "surface": "diamond(100)-(2×1), with one H on each dimer atom", "series": [{"series": "faces that are ended with H", "what_changes": "the surface", "here": "diamond(100)-(2×1), with one H on each dimer atom"}], "method": {"structures": "The slab was cut from the bulk crystal, with 8 atomic layers and a back of H-ended dimers. The lowest 3 layers and their H are held. r²SCAN+rVV10 in our DFT code relaxed the slab. The periodic cell is 10.06 by 10.06 Å at 90°, with about 10 Å of vacuum along z. For this record each method relaxed all but the 64 held atoms again, in that same cell, by our quasi-Newton optimiser on VASP's forces, to 0.015 eV/Å unless a doubt says otherwise.", "dft": "Plane-wave PAW DFT in VASP 6.6.1, with a cutoff of 520 eV, a 2×2 mesh of k-points shifted from Γ by 0.5 and 0.5 of a step, Gaussian smearing of 0.01 eV, a dipole correction, and no spin unless a note says so. A value is r²SCAN+rVV10's unless it names another method.", "vibrations": "Each method's force constants are from central differences of its forces, at ±0.03 Å, or ±0.015 Å for an H on C, N, O, F or another H. Only the atoms whose positions are listed move: the top's ending groups, and usually the atoms that hold them. The others are held in place, and atoms that a translation of the slab relates share their constants.", "bands": "A band gathers nearby modes with one assignment, and gives their summed intensity and their mean wavenumber, weighted by the intensities of r²SCAN+rVV10's modes. Another method's modes, and those with every moving H replaced by D, are matched by overlap, and left out where that is poor. Modes under 300 cm⁻¹ aren't given, nor the slab's own, nor most that are dark because like groups move out of phase. A band's coupling is the kinetic energy that the held neighbours would have as free masses, as a share of its own. It's stated from 4%, where the band is less sure, and the band is left out from 8%, or from 30% for a ligand's own motion. Some that are given still lie among the slab's own phonons, and would mix with them.", "assignments": "Our code makes the assignments, by each bond's share of the potential energy and the bends' kinetic energies. Shares are rough for bends, and for bonds in a ring or a bridge, so a name with a share under half is unsure too. “On” lists a group's bonded neighbours, and a dash says nothing of a bond's order. A force constant is the Cartesian one between the bond's two atoms, along the bond, and not a valence one.", "intensities": "An intensity is the usual double-harmonic one, per mole of cells, for only the named directions of the field. The normal one is from the slope of the whole cell's dipole, so it includes the slab's screening, and is that for a field in the vacuum. That slope is found from the forces in fields of ±0.1 V/Å. The in-plane one sums both directions, from PBEsol's Born charges by perturbation theory, with no dipole correction. These are rough on so few k-points, and what their sum misses zero by is taken off the slab's own heavy atoms. ", "anharmonicity": "“With anharmonicity” is an estimate for stretches of H, which takes each bond as a Morse oscillator whose exponent is from DFT's forces at ±0.06 Å, with one exponent for all of a carbon's H. It's rough for hydrogen-bonded groups."}, "known_errors": ["Against 31 measured bands of groups on semiconductors, r²SCAN+rVV10's wavenumbers (with anharmonicity for stretches of H, and otherwise harmonic) are a median 0.6% off, or 12 cm⁻¹, with 12 too high. 30 are within 6%, and the worst is 7% off. Of 23 differences of 20 cm⁻¹ or more between like bands, 23 have the right sign, and their median error is 30%. That passed our marks, which were a median of 2.5%, nine in ten within 6%, four signs in five, and differences to 50%.", "Intensities weren't checked on surfaces. In 21 measured bands of 8 small gases, r²SCAN+rVV10's are a median 18% off, and lie between 0.7 and 1.6 times the measured ones, which are themselves unsure by 10 to 20%.", "On 10 structures, letting one more shell of atoms move moved the bands above 1200 cm⁻¹ by a median of under 0.1% (at most 0.9%), and moved or split the lower ones by a median 0.7% (at most 7.4%). The former's intensities of over 10 km/mol changed by a median of under 1% (at most 87%).", "On 10 structures, a cutoff of 800 eV with finer grids (or on a metal a finer k-mesh and semicore shells) moved the bands above 1200 cm⁻¹ by a median 0.4% (at most 0.9%), and moved or split the lower ones by a median 0.2% (at most 2.1%). The former's intensities of over 10 km/mol changed by a median 3% (at most 25%).", "Wavenumbers are unscaled, and are for this one structure at rest, with its periodic images moving in phase. Overtones, Fermi resonances, line widths, temperature, other conformers and sites, and coupling to groups that are held are all left out."], "on_this_surface": {"moving_atoms": "C₁₆H₁₆", "modes_given": "48 of 96", "bands": [{"assignment": "C–H stretch of CH on three C", "at": "C113 C114 C115 C116 C117 C118 C119 C120 C121 C122 C123 C124 C125 C126 C127 C128", "modes": 16, "harmonic_per_cm": {"r²SCAN+rVV10": 3021, "rev-vdW-DF2": 2936, "PBEsol": 2957}, "range_per_cm": [3009, 3040], "by_field_per_cm": {"normal": 3040, "in_plane": 3013}, "with_anharmonicity_per_cm": 2887, "harmonic_with_D_per_cm": 2225, "normal_intensity_km_per_mol": {"r²SCAN+rVV10": 160, "rev-vdW-DF2": 150, "PBEsol": 130}, "in_plane_intensity_km_per_mol": {"PBEsol": 380}, "bond_Å": {"r²SCAN+rVV10": 1.097, "rev-vdW-DF2": 1.106, "PBEsol": 1.106}, "force_constant_eV_per_Å2": 28.9}, {"assignment": "bend of CH on three C", "at": "C113 C114 C115 C116 C117 C118 C119 C120 C121 C122 C123 C124 C125 C126 C127 C128", "modes": 24, "harmonic_per_cm": {"r²SCAN+rVV10": 1238, "rev-vdW-DF2": 1202, "PBEsol": 1192}, "range_per_cm": [1206, 1294], "harmonic_with_D_per_cm": 1023, "normal_intensity_km_per_mol": {"r²SCAN+rVV10": 0.1, "rev-vdW-DF2": 0.0, "PBEsol": 0.0}}, {"assignment": "bend of CH on three C", "at": "C113 C114 C115 C116 C117 C118 C119 C120 C121 C122 C123 C124 C125 C126 C127 C128", "coupling_percent": 6, "modes": 8, "harmonic_per_cm": {"r²SCAN+rVV10": 1155, "rev-vdW-DF2": 1118, "PBEsol": 1111}, "range_per_cm": [1130, 1155], "harmonic_with_D_per_cm": 960, "in_plane_intensity_km_per_mol": {"PBEsol": 0.2}}], "agreement": "rev-vdW-DF2's wavenumbers lie a mean 3.0% below r²SCAN+rVV10's, and it agrees on the order of 1 of 1 pair of bands 20 to 200 cm⁻¹ apart. PBEsol's wavenumbers lie a mean 3.2% below r²SCAN+rVV10's, and it agrees on the order of 1 of 1 pair of bands 20 to 200 cm⁻¹ apart.", "positions_Å": "C113 7.55 8.38 11.87; C114 7.55 11.78 11.85; C115 7.55 13.41 11.87; C116 7.55 6.75 11.85; C117 10.06 8.38 11.87; C118 10.06 11.78 11.85; C119 10.06 13.41 11.87; C120 10.06 6.75 11.85; C121 12.58 8.38 11.87; C122 12.58 11.78 11.85; C123 12.58 13.41 11.87; C124 12.58 6.75 11.85; C125 5.03 8.38 11.87; C126 5.03 11.78 11.85; C127 5.03 13.41 11.87; C128 5.03 6.75 11.85; H145 7.55 8.80 12.88; H146 7.55 11.34 12.86; H147 7.55 13.83 12.88; H148 7.55 6.31 12.86; H149 10.06 8.80 12.88; H150 10.06 11.34 12.86; H151 10.06 13.83 12.88; H152 10.06 6.31 12.86; H153 12.58 8.80 12.88; H154 12.58 11.34 12.86; H155 12.58 13.83 12.88; H156 12.58 6.31 12.86; H157 5.03 8.80 12.88; H158 5.03 11.34 12.86; H159 5.03 13.83 12.88; H160 5.03 6.31 12.86"}, "run_times": ["r²SCAN+rVV10 relaxation in VASP, after a rough warm-up in PBEsol (160 atoms): 1,132 s on 32 vCPUs (AMD EPYC).", "r²SCAN+rVV10 force constants and dipole derivatives by finite differences in VASP, after a rough warm-up in PBEsol (160 atoms): 7,059 s on 32 vCPUs (AMD EPYC).", "r²SCAN+rVV10 forces in two fields along the normal in VASP, after a rough warm-up in PBEsol (160 atoms): 818 s on 32 vCPUs (AMD EPYC).", "rev-vdW-DF2 relaxation in VASP, after a rough warm-up in PBEsol (160 atoms): 945 s on 16 vCPUs (AMD EPYC).", "rev-vdW-DF2 force constants and dipole derivatives by finite differences in VASP, after a rough warm-up in PBEsol (160 atoms): 4,458 s on 16 vCPUs (AMD EPYC).", "rev-vdW-DF2 forces in two fields along the normal in VASP, after a rough warm-up in PBEsol (160 atoms): 575 s on 16 vCPUs (AMD EPYC).", "PBEsol relaxation in VASP, after a rough warm-up in PBEsol (160 atoms): 975 s on 16 vCPUs (AMD EPYC).", "PBEsol force constants and dipole derivatives by finite differences in VASP, after a rough warm-up in PBEsol (160 atoms): 2,442 s on 16 vCPUs (AMD EPYC).", "PBEsol Born charges by perturbation theory in VASP, after a rough warm-up in PBEsol (160 atoms): 2,122 s on 16 vCPUs (AMD EPYC).", "PBEsol forces in two fields along the normal in VASP, after a rough warm-up in PBEsol (160 atoms): 891 s on 16 vCPUs (AMD EPYC)."]}